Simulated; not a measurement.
{"material": "amorphous Ta₂O₅ on InGaAs₂", "family": "amorphous insulators on silicon, germanium and other cubic channels", "design": {"channel": "InGaAs2", "host": "Ta", "guest": null, "share": 0.2, "nitrogen": 0}, "what": "one periodic stack of amorphous Ta₂O₅ and InGaAs₂(001), with two interfaces", "formula": "Ga24In24Ta38As40O107", "method": "A stack is periodic, with two abrupt interfaces on InGaAs₂(001), and has no native oxide, interlayer, hydrogen or fixed charge. Both of the channel's faces end in Ga and In. The insulator has just enough extra anions to take the electrons of the faces' cut bonds. The channel is an unstrained, ordered cell of eight atoms, and not a random alloy. The insulator was melted and quenched between the faces by the learned potential PET-MAD, with every mass set to 25 u, under restraints that keep the channel whole, its back bonds free of anions, the anions apart and the film unpolarised. Then r²SCAN relaxed it for up to about eight steps at one k-point, with the channel's inner planes held, and lined up the two sides by the potentials at their atoms. The insulator's edges are medians over 6 cells of the glass alone, which PET-MAD quenched and r²SCAN relaxed. They are from PBE0 with 1/ε∞ of exact exchange, in one snapshot of PET-MAD's zero-point and 300 K vibrations. The channel's edges are HSE06's at r²SCAN's lattice, with the valence edge raised as spin–orbit coupling raises r²SCAN's. The code is our DFT code, but for the channel's lattice and spin–orbit shift and the glass's ε∞, which are VASP's.", "check_against_measurements": {"summary": "This method failed its check, against internal photoemission from one group on 12 channels and photoemission from seven groups on silicon. Between channels, a change in the insulator's conduction edge over the channel's valence edge was 0.68 eV off (root mean square), where 0.5 was allowed and predicting no change gives 0.70. A change of insulator was 0.69 eV off for electrons, against 0.64, and 0.87 for holes, against 0.92. Without silica, both were about twice as far off as predicting no change. Against internal photoemission, the conduction edges of insulators other than silica lay 0.5 eV too low on silicon, on average, and 0.5 eV too high on germanium. Barriers for holes were 0.7 eV too high on average, and Al₂O₃'s and HfO₂'s on silicon 0.9 to 2.3 eV too high. Nine of the alloy channels weren't compared, SiGe among them. The channel's gap, which the barrier for electrons subtracts, is unchecked, as are the density, the permittivity and the bonds.", "properties": {}}, "caveats": ["The potential feels no long-range field, and it sets where the ions near the interface end up, and so the interface's dipole. Melting eight pairs again in r²SCAN moved their mean barriers by up to 0.7 eV, and the standard errors leave that out.", "A stack has a gap if r²SCAN gives it over 0.3 eV at its one k-point. The others are averaged in, and the mean is unsound if they are the majority.", "By our own rule, a cell is partly crystallised if its cations' strongest Bragg peak is over half a perfect crystal's. Glassy ones have 0.15 to 0.4 of it, and some lie between.", "The hybrid's gaps of these glasses can miss those of real films by about 2 eV either way. Silica's is 9.9 eV against a measured 8.9 (Afanas'ev and Stesmans, 2000)."], "this_stack": {"electron_barrier_ev": 1.773, "hole_barrier_ev": 3.386, "r2scan_gap_at_one_k_point_ev": 1.469}, "mean_of_all_stacks": {"electron_barrier_ev": 2.095, "hole_barrier_ev": 3.063, "percent_with_a_gap": 100.0}, "partly_crystallised": false, "strongest_bragg_peak_of_the_cations": 0.238, "mean_atom_of_the_channel_faces": {"bonds_to_insulator_anions": 2.312, "bonds_to_insulator_cations": 0.0, "bonds_along_the_face": 0.0, "share_with_under_four_bonds": 0.062}, "largest_force_left_ev_angstrom": 0.178, "quench_ps": 13.8, "structure_from_learned_potential": {"lattice_angstrom": [[11.782, 0.0, 0.0], [0.0, 11.782, 0.0], [0.0, 0.0, 33.11]], "sites_fractional": [["Ga", 0.0234, 0.0877, 0.4629], ["In", 0.2344, 0.2454, 0.4475], ["Ga", 0.9838, 0.5032, 0.4372], ["In", 0.2612, 0.7641, 0.448], ["Ga", 0.4713, 0.9949, 0.4383], ["In", 0.7878, 0.2717, 0.4385], ["Ga", 0.5509, 0.5481, 0.4333], ["In", 0.7473, 0.7523, 0.4519], ["As", 0.1205, 0.3827, 0.3987], ["As", 0.3663, 0.1291, 0.396], ["As", 0.1064, 0.8743, 0.4059], ["As", 0.3912, 0.637, 0.4001], ["As", 0.6175, 0.3705, 0.4023], ["As", 0.9069, 0.124, 0.3995], ["As", 0.6082, 0.8709, 0.4009], ["As", 0.8783, 0.6407, 0.3989], ["Ga", 0.0085, 0.2546, 0.3546], ["In", 0.238, 0.9877, 0.3564], ["Ga", 0.0084, 0.7543, 0.3564], ["In", 0.2572, 0.5061, 0.3558], ["Ga", 0.4959, 0.2469, 0.3556], ["In", 0.75, 0.9977, 0.3584], ["Ga", 0.5028, 0.7557, 0.3536], ["In", 0.7513, 0.5014, 0.356], ["As", 0.1151, 0.125, 0.3114], ["As", 0.385, 0.375, 0.3114], ["As", 0.1151, 0.625, 0.3114], ["As", 0.385, 0.875, 0.3114], ["As", 0.6151, 0.125, 0.3114], ["As", 0.885, 0.375, 0.3114], ["As", 0.6151, 0.625, 0.3114], ["As", 0.885, 0.875, 0.3114], ["Ga", 0.0, 0.0, 0.2669], ["In", 0.25, 0.25, 0.2669], ["Ga", 0.0, 0.5, 0.2669], ["In", 0.25, 0.75, 0.2669], ["Ga", 0.5, 0.0, 0.2669], ["In", 0.75, 0.25, 0.2669], ["Ga", 0.5, 0.5, 0.2669], ["In", 0.75, 0.75, 0.2669], ["As", 0.1151, 0.375, 0.2224], ["As", 0.385, 0.125, 0.2224], ["As", 0.1151, 0.875, 0.2224], ["As", 0.385, 0.625, 0.2224], ["As", 0.6151, 0.375, 0.2224], ["As", 0.885, 0.125, 0.2224], ["As", 0.6151, 0.875, 0.2224], ["As", 0.885, 0.625, 0.2224], ["Ga", 0.0, 0.25, 0.1779], ["In", 0.25, 0.0, 0.1779], ["Ga", 0.0, 0.75, 0.1779], ["In", 0.25, 0.5, 0.1779], ["Ga", 0.5, 0.25, 0.1779], ["In", 0.75, 0.0, 0.1779], ["Ga", 0.5, 0.75, 0.1779], ["In", 0.75, 0.5, 0.1779], ["As", 0.1151, 0.125, 0.1334], ["As", 0.385, 0.375, 0.1334], ["As", 0.1151, 0.625, 0.1334], ["As", 0.385, 0.875, 0.1334], ["As", 0.6151, 0.125, 0.1334], ["As", 0.885, 0.375, 0.1334], ["As", 0.6151, 0.625, 0.1334], ["As", 0.885, 0.875, 0.1334], ["Ga", 0.9949, 0.0056, 0.0855], ["In", 0.2572, 0.2446, 0.0906], ["Ga", 0.9915, 0.5072, 0.0916], ["In", 0.2435, 0.7579, 0.0878], ["Ga", 0.5042, 0.9973, 0.0888], ["In", 0.7488, 0.2499, 0.0859], ["Ga", 0.491, 0.5115, 0.0905], ["In", 0.7532, 0.7456, 0.0887], ["As", 0.1161, 0.381, 0.0559], ["As", 0.4054, 0.1366, 0.0462], ["As", 0.1182, 0.8893, 0.0394], ["As", 0.3807, 0.6375, 0.0431], ["As", 0.6143, 0.3985, 0.0473], ["As", 0.8795, 0.1274, 0.035], ["As", 0.6198, 0.8721, 0.0431], ["As", 0.8989, 0.6362, 0.0449], ["Ga", 0.0155, 0.2733, 0.0053], ["In", 0.2412, 0.0514, 0.0034], ["Ga", 0.0257, 0.7582, 0.9894], ["In", 0.2335, 0.5049, 0.0072], ["Ga", 0.4816, 0.3065, 0.0027], ["In", 0.7463, 0.9806, 0.9895], ["Ga", 0.4841, 0.78, 0.996], ["In", 0.7437, 0.5325, 0.0043], ["O", 0.8251, 0.5565, 0.6845], ["O", 0.2055, 0.7671, 0.6133], ["O", 0.9109, 0.9342, 0.6638], ["O", 0.1594, 0.9788, 0.6366], ["O", 0.1888, 0.4376, 0.6596], ["O", 0.318, 0.5072, 0.5594], ["Ta", 0.5852, 0.0952, 0.7413], ["Ta", 0.177, 0.5567, 0.5306], ["Ta", 0.7536, 0.5671, 0.8228], ["O", 0.4741, 0.2921, 0.8373], ["O", 0.332, 0.1022, 0.8523], ["O", 0.9804, 0.236, 0.5521], ["O", 0.5587, 0.204, 0.6308], ["Ta", 0.6625, 0.1831, 0.59], ["O", 0.3314, 0.3401, 0.9905], ["O", 0.105, 0.8157, 0.9429], ["O", 0.3765, 0.2994, 0.4823], ["Ta", 0.4415, 0.6684, 0.9007], ["O", 0.7531, 0.4197, 0.805], ["Ta", 0.246, 0.2782, 0.9433], ["O", 0.4501, 0.6741, 0.9555], ["O", 0.0968, 0.6118, 0.9837], ["Ta", 0.9337, 0.4466, 0.7027], ["O", 0.0515, 0.2415, 0.476], ["O", 0.6559, 0.3611, 0.8793], ["Ta", 0.4866, 0.0423, 0.9381], ["O", 0.95, 0.4477, 0.8933], ["O", 0.7852, 0.7746, 0.8767], ["O", 0.7165, 0.7351, 0.7084], ["O", 0.7738, 0.0095, 0.867], ["O", 0.3759, 0.3326, 0.6253], ["O", 0.7717, 0.2927, 0.598], ["O", 0.3422, 0.3205, 0.9019], ["O", 0.3064, 0.7396, 0.8839], ["O", 0.1581, 0.1898, 0.9022], ["O", 0.0694, 0.7364, 0.7693], ["Ta", 0.6536, 0.7892, 0.7572], ["O", 0.6117, 0.9371, 0.7365], ["Ta", 0.8339, 0.9316, 0.6101], ["O", 0.2663, 0.2121, 0.6839], ["O", 0.364, 0.0608, 0.6234], ["O", 0.1538, 0.2733, 0.6078], ["Ta", 0.7773, 0.023, 0.5096], ["O", 0.8963, 0.7553, 0.4929], ["Ta", 0.6623, 0.8828, 0.8686], ["O", 0.56, 0.7513, 0.8816], ["O", 0.3219, 0.9005, 0.5612], ["O", 0.9426, 0.044, 0.5944], ["O", 0.0456, 0.3261, 0.7121], ["O", 0.7191, 0.9231, 0.4741], ["Ta", 0.0169, 0.0913, 0.7828], ["O", 0.766, 0.7847, 0.6264], ["O", 0.7064, 0.195, 0.8245], ["O", 0.757, 0.4249, 0.9554], ["O", 0.6393, 0.6212, 0.4671], ["O", 0.158, 0.0633, 0.555], ["Ta", 0.9972, 0.3599, 0.5117], ["O", 0.7248, 0.0429, 0.6182], ["O", 0.828, 0.365, 0.7334], ["Ta", 0.952, 0.7796, 0.8024], ["Ta", 0.7414, 0.2753, 0.7721], ["O", 0.0221, 0.787, 0.854], ["Ta", 0.1355, 0.2878, 0.667], ["O", 0.1786, 0.9384, 0.8771], ["O", 0.0539, 0.5165, 0.4876], ["O", 0.3676, 0.5803, 0.645], ["Ta", 0.0316, 0.5139, 0.9381], ["O", 0.9748, 0.3953, 0.9728], ["O", 0.8912, 0.4367, 0.5488], ["Ta", 0.1436, 0.7689, 0.8925], ["Ta", 0.1135, 0.7024, 0.7139], ["O", 0.1196, 0.6135, 0.8999], ["Ta", 0.2541, 0.9822, 0.514], ["Ta", 0.0556, 0.6835, 0.6061], ["O", 0.0348, 0.0846, 0.727], ["O", 0.2685, 0.6792, 0.7087], ["O", 0.4412, 0.9057, 0.9639], ["O", 0.6888, 0.6667, 0.9652], ["Ta", 0.8394, 0.145, 0.8526], ["O", 0.0718, 0.6859, 0.5435], ["O", 0.5637, 0.6567, 0.6587], ["Ta", 0.9817, 0.8357, 0.5274], ["O", 0.183, 0.0742, 0.4708], ["Ta", 0.8459, 0.4487, 0.6027], ["Ta", 0.7948, 0.4048, 0.9039], ["Ta", 0.7228, 0.658, 0.6567], ["O", 0.2559, 0.6403, 0.4931], ["O", 0.3587, 0.9169, 0.4725], ["Ta", 0.169, 0.0853, 0.8608], ["O", 0.9495, 0.9925, 0.5002], ["O", 0.1349, 0.8713, 0.5076], ["O", 0.5943, 0.2705, 0.7553], ["O", 0.9995, 0.0944, 0.8506], ["O", 0.7484, 0.5523, 0.8789], ["O", 0.9218, 0.5949, 0.6057], ["O", 0.1633, 0.1163, 0.8013], ["O", 0.3672, 0.1014, 0.5293], ["O", 0.1399, 0.1929, 0.9824], ["O", 0.8237, 0.9031, 0.5511], ["O", 0.8418, 0.2429, 0.8957], ["O", 0.8121, 0.8054, 0.7748], ["O", 0.5295, 0.3491, 0.9518], ["O", 0.6473, 0.6494, 0.7931], ["O", 0.3952, 0.8375, 0.655], ["Ta", 0.2885, 0.9003, 0.6158], ["O", 0.6006, 0.0873, 0.9711], ["O", 0.5235, 0.1804, 0.9], ["O", 0.1436, 0.392, 0.5324], ["O", 0.6338, 0.8687, 0.8145], ["O", 0.8956, 0.6239, 0.8109], ["O", 0.7989, 0.1682, 0.4888], ["O", 0.7432, 0.1279, 0.7421], ["O", 0.9815, 0.8247, 0.5885], ["O", 0.1767, 0.4242, 0.9453], ["O", 0.1102, 0.869, 0.7073], ["O", 0.5645, 0.2616, 0.5502], ["O", 0.0394, 0.1509, 0.6521], ["Ta", 0.7948, 0.7464, 0.9357], ["O", 0.4811, 0.1276, 0.6994], ["O", 0.0356, 0.5576, 0.7236], ["Ta", 0.4225, 0.702, 0.6829], ["O", 0.942, 0.3932, 0.6466], ["O", 0.0412, 0.699, 0.6633], ["Ta", 0.4817, 0.1405, 0.8442], ["O", 0.8896, 0.3979, 0.465], ["O", 0.4994, 0.734, 0.7308], ["O", 0.53, 0.9836, 0.8828], ["O", 0.7143, 0.5291, 0.616], ["O", 0.9129, 0.6334, 0.9399], ["O", 0.7012, 0.8904, 0.9345], ["Ta", 0.0634, 0.1493, 0.5876], ["Ta", 0.294, 0.4708, 0.6153], ["O", 0.5145, 0.0784, 0.7919], ["O", 0.146, 0.5496, 0.5944], ["O", 0.3462, 0.1217, 0.9506], ["O", 0.4657, 0.5176, 0.8862], ["Ta", 0.0477, 0.9942, 0.6786], ["O", 0.8831, 0.8321, 0.9744], ["O", 0.9007, 0.2003, 0.7955], ["Ta", 0.4057, 0.1859, 0.6518], ["Ta", 0.5037, 0.3547, 0.8968], ["Ta", 0.4713, 0.1996, 0.5088], ["O", 0.5417, 0.1075, 0.4708], ["O", 0.6642, 0.0699, 0.5466], ["O", 0.9768, 0.944, 0.7923]]}, "structure_after_r2scan": {"lattice_angstrom": [[11.782, 0.0, 0.0], [0.0, 11.782, 0.0], [0.0, 0.0, 33.11]], "sites_fractional": [["Ga", 0.0281, 0.0701, 0.4597], ["In", 0.2372, 0.2385, 0.448], ["Ga", 0.9823, 0.4953, 0.4374], ["In", 0.2627, 0.7548, 0.4474], ["Ga", 0.4743, 0.9872, 0.4372], ["In", 0.784, 0.2643, 0.439], ["Ga", 0.5494, 0.5423, 0.4341], ["In", 0.7479, 0.7432, 0.4514], ["As", 0.1213, 0.3768, 0.3997], ["As", 0.3682, 0.1248, 0.3962], ["As", 0.1067, 0.8695, 0.4067], ["As", 0.3928, 0.6328, 0.3993], ["As", 0.6144, 0.3658, 0.4028], ["As", 0.9043, 0.1204, 0.3988], ["As", 0.6102, 0.8649, 0.4006], ["As", 0.8798, 0.6354, 0.3989], ["Ga", 0.0068, 0.2527, 0.3547], ["In", 0.2367, 0.9862, 0.3566], ["Ga", 0.0061, 0.7532, 0.3562], ["In", 0.2547, 0.5033, 0.3561], ["Ga", 0.4942, 0.2446, 0.3554], ["In", 0.7483, 0.9961, 0.3582], ["Ga", 0.5022, 0.7539, 0.3531], ["In", 0.7487, 0.4982, 0.3564], ["As", 0.1151, 0.125, 0.3114], ["As", 0.385, 0.375, 0.3114], ["As", 0.1151, 0.625, 0.3114], ["As", 0.385, 0.875, 0.3114], ["As", 0.6151, 0.125, 0.3114], ["As", 0.885, 0.375, 0.3114], ["As", 0.6151, 0.625, 0.3114], ["As", 0.885, 0.875, 0.3114], ["Ga", 0.0, 0.0, 0.2669], ["In", 0.25, 0.25, 0.2669], ["Ga", 0.0, 0.5, 0.2669], ["In", 0.25, 0.75, 0.2669], ["Ga", 0.5, 0.0, 0.2669], ["In", 0.75, 0.25, 0.2669], ["Ga", 0.5, 0.5, 0.2669], ["In", 0.75, 0.75, 0.2669], ["As", 0.1151, 0.375, 0.2224], ["As", 0.385, 0.125, 0.2224], ["As", 0.1151, 0.875, 0.2224], ["As", 0.385, 0.625, 0.2224], ["As", 0.6151, 0.375, 0.2224], ["As", 0.885, 0.125, 0.2224], ["As", 0.6151, 0.875, 0.2224], ["As", 0.885, 0.625, 0.2224], ["Ga", 0.0, 0.25, 0.1779], ["In", 0.25, 0.0, 0.1779], ["Ga", 0.0, 0.75, 0.1779], ["In", 0.25, 0.5, 0.1779], ["Ga", 0.5, 0.25, 0.1779], ["In", 0.75, 0.0, 0.1779], ["Ga", 0.5, 0.75, 0.1779], ["In", 0.75, 0.5, 0.1779], ["As", 0.1151, 0.125, 0.1334], ["As", 0.385, 0.375, 0.1334], ["As", 0.1151, 0.625, 0.1334], ["As", 0.385, 0.875, 0.1334], ["As", 0.6151, 0.125, 0.1334], ["As", 0.885, 0.375, 0.1334], ["As", 0.6151, 0.625, 0.1334], ["As", 0.885, 0.875, 0.1334], ["Ga", 0.9943, 0.0022, 0.0862], ["In", 0.2561, 0.2452, 0.0914], ["Ga", 0.9925, 0.5063, 0.0919], ["In", 0.2475, 0.7553, 0.0874], ["Ga", 0.5027, 0.998, 0.0889], ["In", 0.7462, 0.2503, 0.0863], ["Ga", 0.493, 0.5073, 0.0902], ["In", 0.7505, 0.7499, 0.0888], ["As", 0.1123, 0.3769, 0.056], ["As", 0.3957, 0.1319, 0.0457], ["As", 0.113, 0.8805, 0.0398], ["As", 0.3846, 0.6307, 0.0426], ["As", 0.6048, 0.3872, 0.0452], ["As", 0.8731, 0.1207, 0.037], ["As", 0.61, 0.8676, 0.0443], ["As", 0.8906, 0.63, 0.0455], ["Ga", 0.0051, 0.2646, 0.0086], ["In", 0.2324, 0.041, 0.004], ["Ga", 0.0115, 0.7447, 0.9931], ["In", 0.2293, 0.5032, 0.0084], ["Ga", 0.4656, 0.2933, 0.0008], ["In", 0.7317, 0.9824, 0.9927], ["Ga", 0.5037, 0.7503, 0.9913], ["In", 0.7369, 0.5224, 0.0038], ["O", 0.8253, 0.5366, 0.6825], ["O", 0.2068, 0.75, 0.6137], ["O", 0.9166, 0.9187, 0.6634], ["O", 0.1611, 0.9658, 0.6338], ["O", 0.1929, 0.4234, 0.6593], ["O", 0.3187, 0.4864, 0.5578], ["Ta", 0.5805, 0.0743, 0.7423], ["Ta", 0.1783, 0.5415, 0.5288], ["Ta", 0.7503, 0.5453, 0.8198], ["O", 0.4528, 0.268, 0.8365], ["O", 0.3165, 0.0751, 0.8529], ["O", 0.9827, 0.2227, 0.5523], ["O", 0.5622, 0.1841, 0.6322], ["Ta", 0.6651, 0.1682, 0.5906], ["O", 0.3147, 0.3364, 0.9874], ["O", 0.081, 0.797, 0.9439], ["O", 0.3804, 0.2858, 0.4836], ["Ta", 0.42, 0.6486, 0.8998], ["O", 0.7562, 0.3976, 0.803], ["Ta", 0.2233, 0.2683, 0.9433], ["O", 0.4272, 0.6485, 0.9542], ["O", 0.0853, 0.5955, 0.9832], ["Ta", 0.9349, 0.4292, 0.702], ["O", 0.0465, 0.2255, 0.4749], ["O", 0.6341, 0.3457, 0.8763], ["Ta", 0.4783, 0.0242, 0.9389], ["O", 0.9265, 0.4296, 0.8956], ["O", 0.7665, 0.7579, 0.882], ["O", 0.7157, 0.7138, 0.7071], ["O", 0.7574, 0.9886, 0.863], ["O", 0.3799, 0.3133, 0.6248], ["O", 0.7744, 0.2768, 0.5999], ["O", 0.3229, 0.2985, 0.9013], ["O", 0.2806, 0.7156, 0.885], ["O", 0.1417, 0.1663, 0.9042], ["O", 0.0667, 0.7234, 0.7669], ["Ta", 0.6475, 0.7661, 0.7553], ["O", 0.6071, 0.9159, 0.7365], ["Ta", 0.8394, 0.9167, 0.6094], ["O", 0.2681, 0.1967, 0.6837], ["O", 0.3669, 0.0426, 0.6239], ["O", 0.158, 0.2632, 0.6072], ["Ta", 0.7817, 0.0144, 0.5089], ["O", 0.9006, 0.7442, 0.4923], ["Ta", 0.6455, 0.8617, 0.8675], ["O", 0.5393, 0.737, 0.8835], ["O", 0.3213, 0.8856, 0.5608], ["O", 0.9503, 0.0284, 0.5943], ["O", 0.0499, 0.3122, 0.7126], ["O", 0.7238, 0.9147, 0.4736], ["Ta", 0.0091, 0.0752, 0.7819], ["O", 0.7688, 0.7707, 0.6257], ["O", 0.6986, 0.1814, 0.8224], ["O", 0.7307, 0.4177, 0.9534], ["O", 0.6391, 0.6148, 0.4673], ["O", 0.164, 0.0559, 0.5537], ["Ta", 0.9973, 0.3441, 0.5103], ["O", 0.7307, 0.0269, 0.6181], ["O", 0.8271, 0.3439, 0.7309], ["Ta", 0.9464, 0.7626, 0.7997], ["Ta", 0.7389, 0.2558, 0.7698], ["O", 0.005, 0.7734, 0.8524], ["Ta", 0.138, 0.2744, 0.667], ["O", 0.1591, 0.9192, 0.8792], ["O", 0.0515, 0.5049, 0.4882], ["O", 0.3709, 0.5596, 0.6419], ["Ta", 0.0031, 0.5009, 0.9409], ["O", 0.9515, 0.3852, 0.9775], ["O", 0.8916, 0.4203, 0.5491], ["Ta", 0.1204, 0.7507, 0.8936], ["Ta", 0.1155, 0.6852, 0.7123], ["O", 0.0841, 0.5987, 0.9003], ["Ta", 0.2585, 0.972, 0.5129], ["Ta", 0.0586, 0.6672, 0.6046], ["O", 0.0364, 0.0681, 0.7263], ["O", 0.2699, 0.6591, 0.7065], ["O", 0.4528, 0.8804, 0.9617], ["O", 0.6559, 0.6748, 0.9728], ["Ta", 0.8251, 0.1258, 0.8519], ["O", 0.0763, 0.6737, 0.543], ["O", 0.5663, 0.641, 0.6562], ["Ta", 0.9846, 0.8245, 0.5267], ["O", 0.1886, 0.0656, 0.4707], ["Ta", 0.8487, 0.4324, 0.6027], ["Ta", 0.7714, 0.3864, 0.9027], ["Ta", 0.725, 0.6412, 0.6544], ["O", 0.2566, 0.6253, 0.4914], ["O", 0.3619, 0.9062, 0.4717], ["Ta", 0.153, 0.0652, 0.8623], ["O", 0.9527, 0.9822, 0.4996], ["O", 0.138, 0.8614, 0.5071], ["O", 0.5911, 0.2504, 0.7531], ["O", 0.9853, 0.0762, 0.8503], ["O", 0.7338, 0.5329, 0.8751], ["O", 0.9243, 0.5791, 0.606], ["O", 0.1518, 0.1003, 0.8027], ["O", 0.3757, 0.0851, 0.5289], ["O", 0.1281, 0.1825, 0.9845], ["O", 0.8281, 0.8929, 0.5504], ["O", 0.8189, 0.2228, 0.8955], ["O", 0.8048, 0.7881, 0.7737], ["O", 0.5111, 0.3351, 0.9496], ["O", 0.6433, 0.6242, 0.7894], ["O", 0.3985, 0.8186, 0.6536], ["Ta", 0.2904, 0.8835, 0.6151], ["O", 0.5856, 0.0814, 0.9726], ["O", 0.5092, 0.1618, 0.8992], ["O", 0.1464, 0.375, 0.529], ["O", 0.6206, 0.8384, 0.8138], ["O", 0.8916, 0.6071, 0.8091], ["O", 0.798, 0.162, 0.4898], ["O", 0.7393, 0.105, 0.7423], ["O", 0.9825, 0.808, 0.5877], ["O", 0.1438, 0.4024, 0.9401], ["O", 0.118, 0.8528, 0.7046], ["O", 0.5681, 0.2482, 0.5517], ["O", 0.0446, 0.1375, 0.6516], ["Ta", 0.7727, 0.745, 0.9409], ["O", 0.4774, 0.1054, 0.7001], ["O", 0.0349, 0.5419, 0.7229], ["Ta", 0.4226, 0.681, 0.6799], ["O", 0.9491, 0.376, 0.6462], ["O", 0.042, 0.6825, 0.6623], ["Ta", 0.4648, 0.1167, 0.8447], ["O", 0.8891, 0.3888, 0.4649], ["O", 0.4986, 0.7108, 0.7285], ["O", 0.5201, 0.9669, 0.8815], ["O", 0.7157, 0.5132, 0.6138], ["O", 0.8775, 0.6144, 0.9456], ["O", 0.6886, 0.8882, 0.9366], ["Ta", 0.0684, 0.137, 0.5871], ["Ta", 0.2954, 0.4486, 0.6132], ["O", 0.509, 0.0578, 0.7925], ["O", 0.1474, 0.5325, 0.5925], ["O", 0.3355, 0.095, 0.9514], ["O", 0.4434, 0.4982, 0.8843], ["Ta", 0.0529, 0.9795, 0.6777], ["O", 0.87, 0.8241, 0.9767], ["O", 0.8923, 0.1831, 0.7951], ["Ta", 0.4081, 0.1673, 0.6521], ["Ta", 0.4818, 0.3369, 0.8948], ["Ta", 0.4775, 0.187, 0.509], ["O", 0.5471, 0.0971, 0.4703], ["O", 0.6677, 0.0564, 0.5467], ["O", 0.9684, 0.9276, 0.7902]]}, "definitions": "The barrier for holes is the channel's valence edge less the insulator's, and that for electrons is the insulator's conduction edge less the channel's. By our own rule, the glass's valence edge passes over one filled level for every 20 anions, which in oxides usually puts it 0.2 to 0.7 eV under the highest, and with nitrogen can put it further. Its conduction edge passes over up to as many empty levels that are spread over fewer than ten atoms.", "run_times": ["r²SCAN and HSE06 on the channel's crystal in our DFT code (8 atoms): 279 s on 16 vCPUs (AMD EPYC).", "melt, quench and vibrations of the glass with PET-MAD, 6 runs (98 atoms): 900 to 1,981 s each on 4 vCPUs (AMD EPYC, Intel Xeon).", "r²SCAN relaxation of the glass in our DFT code, 6 runs (98 atoms): 135 to 507 s each on 16 vCPUs (AMD EPYC, Intel Xeon).", "levels of the glass in our DFT code, once with HSE06 and twice with dielectric-dependent PBE0, 6 runs (98 atoms): 205 to 414 s each on 16 vCPUs (AMD EPYC).", "melt and quench of the insulator on the channel with PET-MAD, 10 runs (233 atoms): 737 to 1,172 s each on 16 vCPUs (AMD EPYC, Intel Xeon).", "r²SCAN relaxation of the stack in our DFT code, 10 runs (233 atoms): 228 to 781 s each on 16 vCPUs (AMD EPYC, Intel Xeon)."]}